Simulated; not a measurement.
{"formula": "Cs2Lu2Sb2S", "space_group": "I4/mmm", "property": "Mössbauer parameters", "of": {"nucleus": "121Sb"}, "method": {"name": "r²SCAN+rVV10", "program": "dft", "known_error": "In our tests its isomer shifts missed 16 measured ones by 0.5 mm/s on average, and its quadrupole couplings missed 83 measured ones of various elements, three of them Sb's, by 10% in the median."}, "notes": ["The parameters are for atoms at rest. Velocities are for the γ ray of 37.13 keV. The coupling is eQVzz, for the ground level's tabulated quadrupole moment Q of −543 mb (Stone, IAEA, INDC(NDS)-0833, 2021).", "The isomer shift is against InSb, from the density at the nucleus by a straight line that is fitted to the measured shifts of 16 sites. In our tests that line put InSb itself at +0.47 mm/s, and not at zero. How well it ranks similar crystals hasn't been tested.", "Spin–orbit coupling is left out, which can move the gradients at and beside Lu and Sb. In our tests it moved some heavy elements' by next to nothing, and Bi's in Bi₂Se₃ by over half."], "structure": {"cell": {"a": 5.107, "c": 19.19}, "sites": [["Cs", "4e", 0, 0, 0.1835], ["Lu", "4c", 0, 0.5, 0], ["Sb", "4e", 0, 0, 0.3984], ["S", "2a", 0, 0, 0]], "relaxed_in": "r²SCAN+rVV10", "starting_structure": "a guess, made by putting other elements into another crystal's structure, and relaxing or resizing it with learned potentials"}, "values": {"sites": {"Sb": {"isomer_shift_mm_per_s": 1.1, "quadrupole_coupling_mm_per_s": 3.27, "Vzz_1e21_V_per_m2": -7.47, "asymmetry": 0, "Vzz_axis": "along c"}}}, "ground_state": {"method": "r²SCAN+rVV10", "program": "dft", "energy_above_hull_meV_per_atom": 9, "magnetic_order": "none"}, "notes_on_the_results": {"notes": ["By Löwdin's projections, Sb's valence shell holds 1.57 s and 3.93 p electrons, of which the p orbital along the axis of Vzz holds 1.35 electrons, and the two across it 1.29 each on average. These counts move charge from anions to cations, so they compare only between sites with like neighbours, and to about 0.03 electron. In our tests an imbalance of under 0.2 electron followed the gradient poorly. In a few test crystals an s electron was worth about −19 mm/s of shift, and a p electron +1."]}, "run_times": {"this_property": ["r²SCAN+rVV10 single point with electric field gradients, 2 runs (7 atoms): 8 s (800 k-points) and 13 s (1,728 k-points) on 16 vCPUs (AMD EPYC).", "r²SCAN+rVV10 single point (7 atoms, 392 k-points): 41 s on 4 vCPUs (Intel Xeon).", "Together these used 8.3 vCPU-minutes."]}}